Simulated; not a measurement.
{"formula": "HgH2S", "space_group": "C2/m", "property": "band gap", "method": {"name": "HSE06, without phonons or spin–orbit coupling, but for the values that name the coupling", "program": "dft", "known_error": "In our tests on 150 semiconductors to which it gave 1 to 4 eV, HSE06 missed the measured gap by 0.3 eV on average, and was up to about 1 eV too narrow in ionic ones."}, "notes": ["HSE06's band edges were sought on its k-mesh, at points where the ground state's bands lie at or near their edges, and where its own levels pointed to a narrower gap. So a place that symmetry doesn't fix is usually taken from those bands, and is only rough.", "The change that spin–orbit coupling makes to the gap is from HSE06 made self-consistent with it.", "In our tests on 16 gaps under 4 eV, HSE06 with the coupling was 0.2 eV narrower than measured on average, and it can be 1 eV narrower in an ionic crystal.", "Coordinates of k are in the reciprocal axes of the conventional cell."], "structure": {"cell": {"a": 5.681, "b": 5.32, "c": 9.769, "beta": 91.18}, "sites": [["Hg", "4i", 0.2493, 0, 0.4149], ["H", "4i", 0.0884, 0, 0.7966], ["H", "4i", 0.2274, 0, 0.9804], ["S", "4i", 0.3082, 0, 0.8515]], "relaxed_in": "r²SCAN+rVV10", "starting_structure": "a calculated one from the Alexandria database"}, "values": {"band_gap_eV": 1.58, "gap_type": "indirect", "valence_top_at": "near k = (0.03, 0.37, −0.5)", "conduction_bottom_at": "zone-boundary point k = (1, 0, 0)", "least_direct_gap_eV": 1.87, "least_direct_gap_at": "zone-boundary point k = (1, 0, 0)", "band_gap_with_spin_orbit_eV": 1.48, "least_direct_gap_with_spin_orbit_eV": 1.76}, "ground_state": {"method": "r²SCAN+rVV10", "program": "dft", "energy_above_hull_meV_per_atom": 73, "band_gap_eV": 1.41, "band_gap_with_spin_orbit_eV": 1.3, "magnetic_order": "none"}, "notes_on_the_results": {"notes": ["The remaining notes are on the crystal's structure and ground state.", "The crystal's relaxation began in space group P-1 with 8 atoms in the primitive cell, and ended within 0.03 Å of the higher symmetry of space group C2/m."]}, "run_times": {"this_property": ["HSE06 single point with band energies, 2 runs (8 atoms): 9 s (36 k-points, bands at 3 k-points) and 24 s (120 k-points, bands at 4 k-points) on 16 vCPUs (Intel Xeon).", "HSE06+SOC single point with band energies (8 atoms, 36 k-points, bands at 3 k-points): 32 s on 16 vCPUs (AMD EPYC).", "Together these used 17 vCPU-minutes."]}}